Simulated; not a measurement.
{"step": "Ti(CH3)* + H* → Ti* + CH4*", "face": "C54-TiSi₂(131)", "about": "Part of a network of reactions for the thermal atomic layer deposition of TiSi2 on itself. The slab was cut from the crystal at rev-vdW-DF2's lattice (a = 4.805, b = 8.267, c = 8.541 Å), and is 7.5 Å thick, with its lowest 50% of atoms held and Si and Ti outermost. In rev-vdW-DF2 its surface energy is 10% above that of the lowest face that was tried, (111), at chemical potentials midway between those of the film's equilibria with its two neighbouring solids. In rev-vdW-DF2's tests of this slab with Cl, CO and an adatom, a finer k-mesh than the energies' moved an energy of adsorption by up to 0.01 eV (0.8%), a wider cell (where the site was the same) by 0.008 eV (0.5%), and more held layers by 0.01 eV (0.7%), where the percentages are of those energies' mean size. By rev-vdW-DF2's static energies this ending would take up more Si even at the film's Si-poor limit, so a lone fragment here binds to a face that would probably be partly covered. The film is taken to be this form of the crystal, though it may grow in another, or be amorphous.", "method": "Plane-wave PAW DFT in our DFT code. rev-vdW-DF2 made the structures and vibrations, from starts that learned potentials proposed, and r²SCAN+rVV10, optB88-vdW and RPBE are single points on those structures. optB88-vdW is close kin to rev-vdW-DF2, so their agreement shows little, and RPBE has no dispersion, so it binds large fragments too weakly. A star marks what is adsorbed. Each fragment is alone in its cell on a clean face, where a film that grows is crowded and rough. Energies are electronic, with no zero-point energy unless they say so. The slab is Ti24Si48, with its lowest 36 atoms held, in a cell of 1.11 nm² by 25 Å, with a dipole correction. Its k-mesh is 2×2 shifted for structures and 3×3 shifted for energies, which are extrapolated from a Gaussian smearing of 0.2 eV. Each energy had a search for lower electronic states. rev-vdW-DF2's also tested for a magnet, and the other methods have spin only where it found one. Wavenumbers are with the slab held still, so by the reduced mass the stretch of a bond to one of its atoms is too low, by up to about half where that atom is much the lighter. Reactants and products are each at their lowest found, and apart, from runs that aren't among those timed here. Atoms count as bonded within 1.22 times the sum of their covalent radii plus 0.1 Å, and hollows of different stacking aren't told apart.", "search": "The learned potential PET-MAD began 18 scans and 40 guesses with the bonds half made, and refined the lowest, which it also tried at 24 other places. Another learned potential climbed from 32 copies of the lowest tops. DFT tried 4 of the lowest paths, and a lower one may exist. Moves between sites and conformers are taken to be faster than the step. One calculator jumped between all these structures, which is the likely cause of any warning on its trajectory's energy.", "known_errors": ["Against 15 barriers of small molecules on Ru, Rh, Ir and NiAl, derived from measurements (three are those of functionals that match molecular beams, one of them RPBE), the mean absolute error was 0.41 eV (46% of the mean size) in rev-vdW-DF2, 0.50 (55%) in r²SCAN+rVV10, 0.35 (39%) in optB88-vdW and 0.16 (18%) in RPBE. On average rev-vdW-DF2 put the 7 from the gas 0.56 eV (77%) too low, the 5 splittings on the surface 0.29 eV (31%) too low and the 3 recombinations 0.28 eV (22%) too high. In rev-vdW-DF2, 29 differences between them of over 0.2 eV (0.87 on average) were 58% off, and 86% had the right sign. So rev-vdW-DF2 missed our pass mark (0.2 eV and 25%, with differences under 50% off and 85% right in sign). RPBE met it. Trends between faces are barely tested. No measured case had a halogen, a precursor or a large ligand, or was on Mo or a silicide.", "In all 26 whole reactions that were checked against tabulated enthalpies (of metal halides, carbonyls and RuO₄), all four methods put the way from the gaseous precursor to the film too far uphill, by a mean 1.6 to 1.9 eV a molecule (47% to 57% of the mean size). Their spread doesn't show this error, and how it's shared among the steps is unknown.", "A random 162 steps were searched again on PET-MAD alone, about three times as hard and from another seed. In rev-vdW-DF2 its top was over 0.1 eV lower (about 14% of a typical barrier) in 24, and that much higher in 11. Only 10 of the lower ones were converged saddles that lead to the products, and those were at most 0.5 eV lower.", "As a test of the program alone, VASP made r²SCAN+rVV10 single points on the same structures for 1099 steps of smaller fragments without spin. Its barriers differed from our DFT code's by a mean 0.004 eV (0.6% of their mean size), and by at most 0.03."], "outcome": "The top is a saddle that was converged on DFT's forces, with a negative curvature along its mode. DFT relaxations from its two sides gave the structures before and after it. Those could stop at 0.05 eV/Å, so either may be a shelf and no true minimum. It's the highest point of a path of several stages, not all of which DFT followed.", "top_above_the_reactants_eV": {"rev-vdW-DF2": 0.88, "r²SCAN+rVV10": 0.92, "optB88-vdW": 0.94, "RPBE": 0.81, "range": "0.13 eV, 15% of their mean size (0.06 eV without RPBE)"}, "reaction_energy_eV": {"rev-vdW-DF2": 0.08, "r²SCAN+rVV10": 0.13, "optB88-vdW": 0.09, "RPBE": -0.02, "range": "0.15 eV, of values near zero (0.05 eV without RPBE)", "signs": "too near zero to tell"}, "rates": {"about": "By transition-state theory, at kT/h over the highest in free energy of the top and the two sides, with no tunnelling, diffusion or count of equivalent paths. Where two fragments meet, a constant is per site, and is to be multiplied by both coverages. The adsorbate's atoms vibrate harmonically on a rigid slab, with imaginary modes and those under 50 cm⁻¹ raised to that, which understates the entropy of what is loosely bound.", "°C": [200, 300, 400], "forward": {"rev-vdW-DF2_zero_point_change_to_the_top_eV": -0.02, "rev-vdW-DF2_prefactor_over_the_top_at_300_°C_per_s": "2.0e+13", "log10_rate_constant_per_s": {"rev-vdW-DF2": [4.1, 5.7, 6.9], "r²SCAN+rVV10": [3.6, 5.4, 6.6], "optB88-vdW": [3.4, 5.1, 6.4], "RPBE": [4.8, 6.4, 7.4], "range": [1.4, 1.3, 1.0], "range_without_RPBE": [0.7, 0.6, 0.5]}}, "backward": {"rev-vdW-DF2_zero_point_change_to_the_top_eV": -0.19, "rev-vdW-DF2_prefactor_over_the_top_at_300_°C_per_s": "1.8e+12", "log10_rate_constant_per_s": {"rev-vdW-DF2": [5.7, 6.9, 7.7], "r²SCAN+rVV10": [5.8, 7.0, 7.8], "optB88-vdW": [5.1, 6.4, 7.3], "RPBE": [5.4, 6.6, 7.5], "range": [0.7, 0.6, 0.5], "range_without_RPBE": [0.7, 0.6, 0.5]}}}, "in_rev-vdW-DF2": {"apart": {"Ti(CH3)*": "Ti to 3 Si and 2 Ti; C to 1 Ti", "H*": "H to 2 Ti", "Ti*": "Ti to 4 Si and 1 Ti", "CH4*": "C to 1 Ti"}, "along_the_path": {"before": {"eV_against_the_top_on_the_structures_mesh": -0.67, "parting_Ti1–C2_Å": 2.09, "forming_C2–H6_Å": 2.95, "bonded": "Ti to 3 Si and 1 Ti; H to 1 Ti"}, "top": {"eV_against_the_top_on_the_structures_mesh": 0.0, "parting_Ti1–C2_Å": 2.11, "forming_C2–H6_Å": 1.58, "bonded": "Ti to 3 Si and 1 Ti"}, "after": {"eV_against_the_top_on_the_structures_mesh": -0.77, "parting_Ti1–C2_Å": 2.45, "forming_C2–H6_Å": 1.11, "bonded": "Ti to 4 Si and 2 Ti"}}, "at_the_top": {"bonds_to_the_slab_Å": {"Ti1–Si(s)": [2.4, 2.46, 2.51], "Ti1–Ti(s)": [2.83]}, "own_bonds_Å": {"Ti1–C2": 2.11, "C2–H3": 1.12, "C2–H4": 1.11, "C2–H5": 1.09, "Ti1–H6": 1.81}, "bader_charge_e": 0.65, "bader_charges_e": {"Ti1": 1.15, "C2": -0.34, "H3": -0.01, "H4": -0.0, "H5": 0.06, "H6": -0.2}, "work_function_eV": {"clean": 4.38, "with_it": 3.91}, "d_band_centre_of_the_bonded_atoms_when_clean_eV": 1.23, "largest_move_of_a_slab_atom_Å": 0.4, "wavenumbers_cm-1": "1031i 77 105 132 196 221 238 361 412 710 764 1104 1346 1392 1501 2788 2883 3090", "structure_Å": "Ti1 0.00 0.00 1.21; C2 -0.99 -0.71 2.93; H3 -0.04 -1.26 3.16; H4 -0.94 0.32 3.36; H5 -1.83 -1.25 3.38; H6 -1.63 -0.74 1.49; Ti(s) -2.18 -0.29 -0.57; Si(s) 0.33 -1.53 -0.69; Si(s) 2.20 0.47 0.09; Si(s) -0.85 1.85 -0.06"}}, "run_times": ["a search for a fragment's poses with the learned potential PET-MAD (77 atoms): 251 s on 16 vCPUs (Intel Xeon).", "a search for a step's saddles with the learned potential PET-MAD (78 atoms): 1,834 s on 16 vCPUs (Intel Xeon).", "rev-vdW-DF2 search for a saddle and its ends in our DFT code, with the learned potential PET-MAD choosing the steps, 2 runs (78 atoms): 900 to 949 s each on 16 vCPUs (AMD EPYC, Intel Xeon).", "rev-vdW-DF2 relaxation of a slab in our DFT code (72 atoms): 31 s on 16 vCPUs (AMD EPYC).", "rev-vdW-DF2 single point on a slab in our DFT code, with a search for lower electronic states, 3 runs (72 to 78 atoms): 14 to 422 s each on 16 vCPUs (AMD EPYC, Intel Xeon).", "r²SCAN+rVV10 single point on a slab in our DFT code, with a search for lower electronic states, 2 runs (72 to 78 atoms): 104 to 167 s each on 16 vCPUs (AMD EPYC, Intel Xeon).", "optB88-vdW single point on a slab in our DFT code, with a search for lower electronic states, 2 runs (72 to 78 atoms): 31 to 41 s each on 16 vCPUs (AMD EPYC).", "RPBE single point on a slab in our DFT code, with a search for lower electronic states, 2 runs (72 to 78 atoms): 40 to 50 s each on 16 vCPUs (Intel Xeon).", "searches for saddles and their ends with a learned potential, and not DFT (78 atoms): 15 s on one shared H100.", "rev-vdW-DF2 force constants of an adsorbate by finite differences in our DFT code (78 atoms): 590 s on 16 vCPUs (Intel Xeon)."]}